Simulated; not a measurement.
{"formula": "VRuIr2", "space_group": "P4/mmm", "property": "optical response and colour of a metal", "method": {"name": "r²SCAN", "program": "dft", "known_error": "In our tests on 21 metals, its reflectance near 633 nm missed the measured one by 4 percentage points in the median, but by 19 to 28 in copper, TiN and AuAl₂, and in an earlier test by 38 in VN."}, "notes": ["The spectrum is that of independent particles, without local fields or spin–orbit coupling. The free electrons' damping isn't calculated, but taken as 0.1 eV. The transitions between bands are smeared by 0.1 eV, and their lifetimes, which would smooth peaks and dips, are left out.", "A reflectance is a flat surface's at normal incidence, and the colour is that of its mirror reflection in daylight. They and ε are means over polarisations. The film is free-standing and has that mean ε, and the sunlight is AM1.5G. The sphere is far smaller than the wavelength, and a value for a range is a mean over photon energy. The dip is the lowest clear local minimum from 390 to 750 nm, and its place is only rough.", "The lowest plasmon is taken as the first energy at which ε₁ rises through zero with an ε₂ under 2, or under 5 if that zero is sharp."], "structure": {"cell": {"a": 3.798, "c": 3.795}, "sites": [["V", "1a", 0, 0, 0], ["Ru", "1c", 0.5, 0.5, 0], ["Ir", "2e", 0, 0.5, 0.5]], "relaxed_in": "r²SCAN", "starting_structure": "a calculated one from the Alexandria database"}, "values": {"unscreened_plasma_energy_of_free_electrons_eV": 6.27, "least_unscreened_plasma_energy_over_polarisations_eV": 6.17, "polarisation_of_plasmon_and_onset": "none, as they are those of the mean ε", "lowest_plasmon_eV": null, "interband_onset_eV": null, "reflectance_percent": {"450 nm": 71, "550 nm": 67, "633 nm": 65, "650 nm": 65}, "permittivity_at_633_nm": {"ε1": 1.1, "ε2": 42}, "dip_in_reflectance": {"wavelength_nm": 630, "reflectance_percent": 65}, "interband_ε2": {"0.5 eV": 66, "0.75 eV": 53, "1 eV": 66, "1.25 eV": 70, "1.5 eV": 57, "2 eV": 43, "3 eV": 31, "5 eV": 9.1}, "colour_CIELAB": {"L*": 86, "a*": -1, "b*": -3, "C*": 3}, "sunlight_absorbed_by_an_opaque_piece_percent": 30, "daylight_through_a_10_nm_film_percent": 7, "width_of_hyperbolic_range_eV": 0.0, "absorption_of_a_small_sphere_in_water_um2_per_um3": {"400 to 700 nm": 6.1, "700 to 1350 nm": 2.4}, "mean_interband_ε2_from_800_to_2500_nm": 62}, "ground_state": {"method": "r²SCAN", "program": "dft", "energy_above_hull_meV_per_atom": 2, "magnetic_order": "none"}, "notes_on_the_results": {"notes": ["The free electrons' plasma energy is 6.27 eV (6.2 across c and 6.5 along c). The mean ε₁ first rises through zero at 0.85 eV, but with an ε₂ of 63 that is too damped to count as a plasmon. The mean ε has no plasmon up to 24 eV.", "Up to 8 eV, the mean ε₂ of the transitions between bands has a local peak of 76 at 1.2 eV. It is already over 1 at 0.3 eV, the lowest energy that is looked at, so no onset is given.", "At 633 nm, by axis, ε is 1.8 + 41i across c and −0.31 + 44i along c.", "The absorption of a small sphere of it in water has no strong, clear peak between 0.5 and 5 eV, but rises to 43 μm² per μm³ by 5 eV. The sphere's plasmon needs ε₁ near −3.5 and a small ε₂.", "From 0.79 eV to 1.20 eV, ε₁ is negative for one polarisation and positive for another, and that is the widest of several such stretches. But to count as hyperbolic it has to be larger in size than ε₂ in both, and no such range is 0.05 eV wide. Within that stretch it comes nearest at 0.92 eV, where ε is 24 + 62i across c and −26 + 69i along c."]}, "run_times": {"this_property": ["r²SCAN single point with independent-particle optics (4 atoms, 1,024 k-points, 71 bands, k·p interpolation between the k-points): 50 s on 4 vCPUs (AMD EPYC)."]}}